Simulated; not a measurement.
{"compound": "Zr(C9H18N2O)2", "formula": "C18H36N4O2Zr", "g_per_mol": 431.7, "ligands_with_charges_guessed_from_their_bond_lengths": {"C9H18N2O": "CC1(C)C[N-]CCOCC[N-]C1, bound by 2 N and 1 O"}, "crystal": "The start is a measured structure (at 120 K, Porter et al., 2005, doi:10.1039/b418431a; COD 7008168). As it's used here, it's in P2_1/c and is made of molecules, with 4 C18H36N4O2Zr in a primitive cell.", "method": "Plane-wave PAW DFT in VASP 6.6.1, at 520 eV, without spin–orbit coupling. rev-vdW-DF2 relaxed the crystal, with its cell and in its starting symmetry unless a mode at Γ proved clearly unstable, and the free molecule. r²SCAN-D4, r²SCAN+rVV10 and, in all but the dearest crystals, PBE0-D4 are single points on those structures. The compound is taken to stay this crystal and to evaporate whole: melting, other crystal forms, the loss of a ligand and decomposition weren't calculated, so a value doesn't show that it can be sublimed. Each molecule is in a cube that keeps it over 9 Å from its images, with a dipole correction. The crystal's k-mesh is 2×2×1 for its energies, in a primitive cell of 10.3×11.2×16.8 Å, and repeats over at least 10.5 Å for its relaxation. PBE0's exact exchange is cut off at 7 Å in both phases. No larger or smaller molecule was tried in the vapour. Its vibrations weren't calculated, so it has no vapour pressure, and the crystal's stability is untested.", "known_errors": ["In a check against measurements, rev-vdW-DF2 met our marks for enthalpies and temperatures, but missed our mark for changes between like compounds. They're mostly halides, carbonyls, cyclopentadienyls and β-diketonates, with no amide or alkoxide. Some vibrations, single points and gases' shapes were redone after its first scores.", "On 69 measured crystals the enthalpy's mean error was 13% in rev-vdW-DF2, 13% in r²SCAN-D4, 19% in r²SCAN+rVV10 and 11% in PBE0-D4, with biases of +8%, +3%, +17% and +3%. Part of that is the measurements', as two of one compound differ by 13% on average, in the 39 that have several. In rev-vdW-DF2 the change between 92 like pairs was off by 14 kJ/mol (81% of its mean size), with the right sign in 40 of the 53 changes of 10 kJ/mol or more.", "On 29, the kelvins at which a measured pressure is reached were off by 8%, 12%, 8% and 12%, in that order of methods, and the pressures by a mean 1.0, 1.6, 1.0 and 1.7 powers of ten. For the 16 metal-organics, hypothetical packings included, log10 of the calculated pressure over the measured one averaged +1.2, +1.9, +0.1 and +2.4, and 9 M(acac)3's entropies of sublimation were 12 to 20% too high, which r²SCAN+rVV10's high enthalpies offset.", "Hypothetical packings were off by 24% in 25 enthalpies and 15% in 6 temperatures, in rev-vdW-DF2. The worst temperature, ZrBr4's, was off by -44%.", "A second DFT program, our DFT code, repeated 44 early crystals' static energies on the same structures. It differed by a mean 1.5% in r²SCAN+rVV10, but was always lower in rev-vdW-DF2: by 4 to 7% for compounds with carbon, and by up to 18% for halides.", "In small crystals, 680 eV (six tested) or finer grids (five) moved the static energies by 0.6% at most. Another 3 Å on the least vacuum and the mesh's least repeat (eleven) moved them by up to 0.3%, or 2% in SbI3. A larger cell for the vibrations moved six crystals' entropies by up to 1.6%, and their lowest optical modes by up to 7%, but in 39 whose first cell had forces of over 0.04 eV/Å it moved the entropy by up to 6%, and in 17 of those a low mode by 10 to 58%. ", "For a random 30 early molecules of over 35 atoms, a longer search of the gas's shapes, from another seed, gained at most 0.6 kJ/mol (0.3% of the static energy). "], "spin": {"net_unpaired_electrons": "0", "about": "No other spin of the crystal's own molecule was calculated."}, "sublimation": [{"change": "Zr(C9H18N2O)2, crystal → Zr(C9H18N2O)2, gas", "static_energy_kJ_per_mol": {"rev-vdW-DF2": 143.1, "r²SCAN-D4": 128.1, "r²SCAN+rVV10": 152.8, "PBE0-D4": 116.3, "range": "36.5 kJ/mol, 27% of their mean size"}, "enthalpy_at_298_K_kJ_per_mol_guessed_as_2RT_less": {"rev-vdW-DF2": 138.2, "r²SCAN-D4": 123.1, "r²SCAN+rVV10": 147.9, "PBE0-D4": 111.4, "range": "36.5 kJ/mol, 28% of their mean size"}}], "parts_of_the_first_static_energy_kJ_per_mol": {"parting_the_rigid_molecules_in_rev-vdW-DF2": 148.1, "their_relaxing_in_the_gas_in_rev-vdW-DF2": -5.0, "the_D4_term_of_r²SCAN-D4": 86.2, "the_D4_term_of_PBE0-D4": 132.9}, "in_rev-vdW-DF2": {"mean_bonds_Å": {"measured": {"Zr–N": 2.094, "Zr–O": 2.519}, "relaxed_crystal": {"Zr–N": 2.106, "Zr–O": 2.555}, "gas": {"Zr–N": 2.102, "Zr–O": 2.55}}, "crystal": {"density_g_per_cm3": 1.473, "short_contacts_between_molecules_Å": {"H···H": 2.07, "C···H": 2.76, "O···H": 2.57}, "space_group": "P2_1/c", "hall_symbol": "-P 2ybc", "cell_Å_and_degrees": [10.317, 11.225, 16.809, 90.0, 90.478, 90.0], "fractional_sites": "Zr 0.7512 0.0340 0.6696; O 0.5780 0.0067 0.7762; O 0.9550 0.0573 0.7551; N 0.7624 0.8608 0.7193; N 0.5766 0.9932 0.6110; N 0.7592 0.2074 0.7189; N 0.9040 0.0708 0.5923; C 0.7691 0.7938 0.5425; C 0.5845 0.6579 0.5701; C 0.8952 0.4061 0.5537; C 0.7014 0.2743 0.5461; C 0.7484 0.8644 0.8052; C 0.6849 0.7652 0.6834; C 0.5468 0.8755 0.5783; C 0.8259 0.3024 0.6756; C 0.9290 0.1884 0.5589; C 0.6135 0.9111 0.8300; C 0.6488 0.7763 0.5942; C 0.8357 0.2897 0.5844; C 0.4538 0.9922 0.7357; C 0.9424 0.1576 0.8091; C 0.0645 0.0620 0.7014; C 0.4677 0.0468 0.6529; C 0.8013 0.2030 0.8017; C 0.0208 0.0103 0.6214; H 0.8429 0.7252 0.5557; H 0.8154 0.8819 0.5495; H 0.7418 0.7857 0.4790; H 0.5503 0.6620 0.5079; H 0.5008 0.6378 0.6083; H 0.6537 0.5832 0.5750; H 0.9908 0.4226 0.5815; H 0.8325 0.4832 0.5666; H 0.9083 0.4022 0.4887; H 0.6356 0.3456 0.5661; H 0.6552 0.1879 0.5595; H 0.7085 0.2797 0.4807; H 0.8243 0.9232 0.8304; H 0.7622 0.7759 0.8341; H 0.5920 0.7523 0.7156; H 0.7387 0.6794 0.6902; H 0.5308 0.8809 0.5129; H 0.4537 0.8434 0.6031; H 0.9265 0.3156 0.6984; H 0.7754 0.3886 0.6866; H 0.9271 0.1856 0.4926; H 0.0284 0.2176 0.5754; H 0.5387 0.8410 0.8264; H 0.6156 0.9455 0.8916; H 0.4313 0.8960 0.7314; H 0.3774 0.0359 0.7708; H 0.0136 0.2269 0.7931; H 0.9650 0.1278 0.8702; H 0.1468 0.0119 0.7274; H 0.0936 0.1560 0.6946; H 0.3742 0.0366 0.6200; H 0.4843 0.1437 0.6596; H 0.7364 0.1426 0.8348; H 0.7950 0.2910 0.8323; H 0.1023 0.0156 0.5786; H 0.9997 0.9145 0.6295"}, "gas": {"Zr(C9H18N2O)2": {"search": "The learned potential OrbMol-v2 relaxed 16 shaken starts, with any groups turned, and no other isomer tried. DFT relaxed the shape that it has in the crystal's start, and the potential's lowest. They ended within 0.3 kJ/mol.", "ligand_atoms_at_bonding_distance": "Zr has 4 N and 2 O", "dipole_D": 2.44, "structure_Å": "Zr -0.006 0.001 0.012; O -0.381 2.045 1.490; O -1.195 -1.713 1.478; N -1.982 0.706 -0.206; N 0.741 1.669 -1.014; N 1.223 -0.546 1.635; N 0.261 -1.881 -0.872; C -1.160 0.374 -3.154; C -1.987 2.695 -3.496; C 3.742 -3.065 0.190; C 3.208 -0.805 -0.703; C -2.559 1.094 1.068; C -2.311 1.656 -1.270; C 0.024 2.357 -2.080; C 2.195 -1.632 1.489; C 1.476 -2.673 -0.746; C -1.797 2.290 1.678; C -1.344 1.740 -2.477; C 2.631 -2.011 0.053; C 0.395 3.142 0.941; C -0.572 -1.791 2.784; C -1.283 -2.955 0.732; C 1.399 2.555 -0.061; C 0.468 -0.653 2.871; C -0.975 -2.645 -0.740; H -2.140 -0.072 -3.395; H -0.602 -0.360 -2.547; H -0.596 0.493 -4.094; H -1.311 2.862 -4.350; H -2.209 3.675 -3.041; H -2.929 2.278 -3.886; H 3.405 -3.927 0.790; H 4.632 -2.637 0.678; H 4.046 -3.439 -0.801; H 4.000 -0.320 -0.108; H 2.462 -0.032 -0.957; H 3.650 -1.136 -1.658; H -2.506 0.238 1.761; H -3.635 1.368 0.991; H -2.391 2.692 -0.869; H -3.321 1.418 -1.675; H 0.643 2.408 -3.005; H -0.171 3.412 -1.792; H 1.815 -2.570 1.953; H 3.119 -1.375 2.057; H 1.881 -2.940 -1.750; H 1.253 -3.640 -0.246; H -2.062 3.234 1.174; H -2.010 2.404 2.756; H -0.297 3.838 0.433; H 0.901 3.684 1.761; H -0.096 -2.780 2.890; H -1.347 -1.697 3.567; H -2.291 -3.391 0.858; H -0.540 -3.661 1.143; H 1.934 3.397 -0.551; H 2.159 1.985 0.504; H -0.052 0.302 3.057; H 1.113 -0.836 3.759; H -0.952 -3.604 -1.300; H -1.814 -2.058 -1.154"}}}, "run_times": ["r²SCAN single point on a molecule, to choose its spin, in VASP (61 atoms): 94 s on 16 vCPUs (Intel Xeon).", "rev-vdW-DF2 relaxation of a crystal and its cell in VASP (244 atoms): 1,641 s on 32 vCPUs (AMD EPYC).", "single points on a crystal, up to r²SCAN+rVV10, in VASP (244 atoms): 732 s on 32 vCPUs (AMD EPYC).", "single points on a crystal, up to PBE0, in VASP (244 atoms): 3,996 s on 32 vCPUs (AMD EPYC).", "rev-vdW-DF2 single point on a molecule in its crystal's shape, in VASP (61 atoms): 174 s on 16 vCPUs (AMD EPYC).", "a search of a molecule's shapes, with the learned potential OrbMol-v2 (61 atoms): 67 s on 8 vCPUs (Intel Xeon).", "rev-vdW-DF2 relaxation of a molecule in VASP, 2 runs (61 atoms): 627 to 762 s each on 16 vCPUs (AMD EPYC).", "single points on a molecule, up to r²SCAN+rVV10, in VASP (61 atoms): 517 s on 16 vCPUs (AMD EPYC).", "single points on a molecule, up to PBE0, in VASP (61 atoms): 337 s on 16 vCPUs (Intel Xeon)."]}